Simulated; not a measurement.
{"formula": "Sr2PbF6", "space_group": "Immm", "property": "refractive index and optical absorption", "method": {"name": "r²SCAN by independent particles, moved to HSE06's gap, without excitons, local fields, phonons or spin–orbit coupling", "program": "our DFT code", "known_error": "In our tests on 54 crystals with direct gaps over 1.2 eV, it missed the refractive index measured below the gap by 3% on average, while Abbe numbers were about a quarter too high, and absorption near the edge was often only half the measured."}, "notes": ["If p, d or f levels of Pb form a band edge, spin–orbit coupling mixes them, which can shrink the spread between polarisations.", "The onsets share the error of HSE06's gap. In our tests on ten halides of Tl or Pb, HSE06 without spin–orbit coupling missed the measured gap by 0.3 eV on average, either way.", "In our tests on five halides of Tl or Pb, HSE06's gap with the coupling was 0.4 to 1.0 eV narrower than the measured one.", "Coordinates of k are in the reciprocal axes of the conventional cell.", "The remaining notes are on the crystal's structure and ground state.", "Without spin–orbit coupling, the gap in r²SCAN of a halide of Tl or Pb is typically about 10% too narrow.", "With spin–orbit coupling a gap in r²SCAN is usually too narrow, so it needn't be nearer the real one than the gap without."], "caution": "Some of these results are doubtful; see the notes after them.", "values": {"refractive_index_at_long_wavelengths": 1.59, "electronic_permittivity": 2.52, "refractive_index_at_589_nm": 1.6, "refractive_index_at_589_nm_by_polarisation": {"along a": 1.6, "along b": 1.6, "along c": 1.61}, "birefringence_at_long_wavelengths": 0.001, "birefringence_at_589_nm": 0.001, "abbe_number": 54, "onset_of_direct_absorption_at_1_per_μm_eV": 6.76, "onset_above_band_gap_eV": 0.4, "onset_of_direct_absorption_at_10_per_μm_eV": 6.88, "direct_absorption_at_589_nm_per_μm": 0, "efficiency_of_an_ideal_solar_cell_0.5_μm_thick_by_direct_absorption_percent": 0.0}, "structure": {"cell": {"a": 4.126, "b": 5.838, "c": 12.368}, "sites": [["Sr", "4i", 0, 0, 0.3326], ["Pb", "2a", 0, 0, 0], ["F", "4h", 0, 0.2438, 0.5], ["F", "8l", 0, 0.2532, 0.1688]], "relaxed_in": "r²SCAN", "starting_structure": "a calculated one from the Alexandria database"}, "ground_state": {"method": "r²SCAN", "program": "our DFT code", "energy_above_hull_meV_per_atom": 0, "magnetic_order": "none"}, "repeats": [{"of": "an absorption spectrum", "report": ["Optical spectrum by independent particles, in VASP with r²SCAN, on the structure that r²SCAN relaxed in our DFT code, without excitons, local fields, phonons or spin–orbit coupling. It takes from our DFT code what the highest bands add to ε₁. VASP's own direct gap at our DFT code's k-point is 5.77 eV, against 5.77 in our DFT code. VASP's spectrum is moved to the first run's gaps in HSE06, which weren't repeated here.", "It gives: Kane energy of the transition across the least direct gap, 2.12 eV; photon energy at which absorption reaches 1 per μm, 6.78 eV; height of the onset of absorption above the band gap, 0.43 eV; absorption coefficient at 589 nm, 0.00 per μm; spread of the onset of absorption between polarisations, 0.11 eV; refractive index at 589 nm, 1.61; birefringence at 589 nm, 0.001; electronic permittivity by independent particles, 2.53; Abbe number, 54.6; long-wave birefringence by independent particles, 0.001; limiting solar efficiency of a film 500 nm thick, 0.0%."]}], "notes_on_the_results": {"notes": ["Every transition is moved up by 0.99 eV, which makes the least direct gap 6.76 eV, as in HSE06. The band gap in HSE06 is 6.35 eV, and without phonons nothing is absorbed between the two.", "The transition across r²SCAN's least direct gap, at the zone-boundary point k = (0, 0.5, 0.5), is allowed: its Kane energy 2|p|²/m is 2.13 eV, as a mean over polarisations (0.00 along a, 5.8 along b and 0.60 along c).", "Some polarisation reaches 1 per μm at 6.76 eV, and at 6.86 eV all of them do, a spread of 0.11 eV. By axis, it is first reached at 6.86 eV along a, 6.76 eV along b and 6.79 eV along c.", "Up to 14 eV, the mean ε₂, smoothed by 0.1 eV, has peaks of 1.9 at 7.1 eV, 2.1 at 8.0 eV, 2.9 at 9.6 eV and 2.7 at 13.3 eV.", "Spin–orbit coupling, which is left out, narrows the least direct gap by 0.49 eV, and may move the onsets by as much."]}, "run_times": {"this_property": ["Our DFT code, HSE06 single point with band energies (9 atoms, 48 k-points, bands at 3 k-points): 12 s on 16 vCPUs (Intel Xeon).", "Our DFT code, r²SCAN single point with independent-particle optics (9 atoms, 120 k-points, 60-point k-mesh for the optics, 81 bands, k·p interpolation between the k-points): 46 s on 4 vCPUs (Intel Xeon).", "Our DFT code, r²SCAN single point with independent-particle optics (9 atoms, 120 k-points, 1 k-point for the optics, 31 empty bands): 6 s on 4 vCPUs (AMD EPYC).", "Together these used 6.7 vCPU-minutes."]}}